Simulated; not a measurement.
{"formula": "C7H6CuN5", "space_group": "P2_1", "property": "one free layer's structure and bands, and the energy to peel it off the crystal", "method": {"name": "r²SCAN+rVV10, with HSE06 for the gap that is marked so", "program": "dft", "known_error": "In our tests its exfoliation energies lay within the wide scatter of measurements for three crystals and 35% under the one measurement for a fourth, the gaps of 11 monolayers were on average a fifth narrower than tunnelling spectra give on a substrate (which itself narrows them), and the ionisation energies of three dichalcogenides were within 0.15 eV of the usual values on a substrate, so that with the narrow gaps their affinities came out 0.4 to 0.6 eV too large, while wide-gap BN's ionisation energy was 1.5 eV too small. Those tests were all without HSE06."}, "notes": ["X lies along the layer's a, and Y along its b.", "Here k is in the reciprocal vectors of the layer's cell.", "The layer's values leave out spin–orbit coupling.", "The shortest contact between the crystal's layers is H–H.", "The layer was relaxed with about 14 Å of vacuum between its images, keeping its symmetry, and wasn't tested for distortions or unstable vibrations. Its cell is converged to about 0.3% by its stress, with any steps made between relaxations in fixed cells.", "The space group and the ground state are the bulk crystal's, as are the sizes of the errors in the later notes, though their warnings about the method hold for the layer too.", "The remaining notes are on the crystal's structure and ground state.", "The gap in r²SCAN+rVV10 is typically 20 to 30% too narrow, by our tests."], "caution": "Some of these results are doubtful; see the notes after them.", "structure": {"free_layer": {"layer_group_in_its_standard_setting": "p2_111", "cell": {"a": 5.628, "b": 9.363, "gamma": 90.0}, "columns": ["element", "x", "y", "height_Å"], "atoms": [["Cu", 0.0069, 0.8883, -0.227], ["Cu", 0.5069, 0.1117, 0.227], ["C", 0.4516, 0.4566, -3.332], ["C", 0.3112, 0.3349, -3.306], ["C", 0.6184, 0.4784, -2.323], ["C", 0.3408, 0.2379, -2.272], ["C", 0.7601, 0.6142, -2.239], ["C", 0.6111, 0.7318, -1.673], ["C", 0.6374, 0.3745, -1.337], ["C", 0.1374, 0.6255, 1.337], ["C", 0.1111, 0.2682, 1.673], ["C", 0.2601, 0.3858, 2.239], ["C", 0.8408, 0.7621, 2.272], ["C", 0.1184, 0.5216, 2.323], ["C", 0.8112, 0.6651, 3.306], ["C", 0.9516, 0.5434, 3.332], ["N", 0.3745, 0.7336, -1.707], ["N", 0.5022, 0.2566, -1.303], ["N", 0.313, 0.8545, -1.087], ["N", 0.6974, 0.8478, -1.055], ["N", 0.5055, 0.9235, -0.692], ["N", 0.0055, 0.0765, 0.692], ["N", 0.1974, 0.1522, 1.055], ["N", 0.813, 0.1455, 1.087], ["N", 0.0022, 0.7434, 1.303], ["N", 0.8745, 0.2664, 1.707], ["H", 0.4297, 0.5359, -4.112], ["H", 0.1785, 0.3153, -4.068], ["H", 0.8239, 0.6453, -3.232], ["H", 0.2335, 0.1418, -2.2], ["H", 0.9187, 0.6011, -1.62], ["H", 0.7644, 0.386, -0.525], ["H", 0.2644, 0.614, 0.525], ["H", 0.4187, 0.3989, 1.62], ["H", 0.7335, 0.8582, 2.2], ["H", 0.324, 0.3547, 3.232], ["H", 0.6785, 0.6847, 4.068], ["H", 0.9297, 0.4641, 4.112]], "relaxed_in": "r²SCAN+rVV10"}, "bulk_crystal": {"cell": {"a": 8.16, "b": 5.652, "c": 9.114, "beta": 113.54}, "sites": [["Cu", "2a", 0.0972, -0.0012, 0.1234], ["C", "2a", 0.1362, 0.3937, 0.3583], ["C", "2a", 0.2096, 0.2421, 0.5048], ["C", "2a", 0.2668, 0.5325, 0.7291], ["C", "2a", 0.3336, 0.3814, 0.6456], ["C", "2a", 0.3837, 0.6749, 0.8492], ["C", "2a", 0.4349, 0.1603, 0.116], ["C", "2a", 0.4825, 0.8738, 0.3086], ["N", "2a", 0.0161, 0.5008, 0.1136], ["N", "2a", 0.0572, 0.6921, 0.2048], ["N", "2a", 0.0653, 0.3092, 0.2084], ["N", "2a", 0.1324, 0.6296, 0.3592], ["N", "2a", 0.3679, 0.0089, 0.1914], ["H", "2a", 0.0984, 0.1742, 0.5311], ["H", "2a", 0.1248, 0.5375, 0.7011], ["H", "2a", 0.2759, 0.0885, 0.4801], ["H", "2a", 0.3348, 0.7943, 0.9156], ["H", "2a", 0.3379, 0.2691, 0.0237], ["H", "2a", 0.4229, 0.756, 0.3679]], "relaxed_in": "r²SCAN+rVV10", "starting_structure": "a measured one from the Crystallography Open Database"}}, "values": {"exfoliation_energy_meV_per_Å2": 17.1, "exfoliation_energy_meV_per_atom": 24, "layer_band_gap_eV": 1.81, "layer_gap_is_direct": null, "layer_least_direct_gap_eV": 1.82, "layer_least_direct_gap_at": "a point near k = (0.43, 0.09)", "layer_band_gap_hse06_eV": 3.01, "layer_ionisation_energy_eV": 3.56, "layer_electron_affinity_eV": 1.75, "layer_magnetic_order": "none", "layer_thickness_between_outermost_nuclei_Å": 8.22, "layer_strain_when_freed_percent": {"least": -1.4, "greatest": -0.4}, "layer_spacing_in_the_crystal_Å": 7.18, "shortest_contact_between_layers_Å": 2.31}, "ground_state": {"method": "r²SCAN+rVV10", "program": "dft", "energy_above_hull_meV_per_atom": 249, "magnetic_order": "none"}, "notes_on_the_results": {"notes": ["The layer's gap comes out indirect, with its valence top at a point near k = (0.39, 0.17) and its conduction bottom at X, but by under 0.1 eV, too little for the method to settle.", "In HSE06, by the DFT code, at the same positions and without spin–orbit coupling, the layer's gap is 3.01 eV, direct or nearly so. The crystal's gap in HSE06 is 3.19 eV."]}, "run_times": {"this_property": ["r²SCAN+rVV10 single point, 5 runs (38 atoms): from 12 s to 19 s (both of those: 48 k-points) on 16 vCPUs (AMD EPYC), summing to 80 s.", "r²SCAN+rVV10 relaxation in a fixed cell, 4 runs (38 atoms, 12 k-points, cell with vacuum): from 29 s (8 steps) to 40 s (10 steps) on 16 vCPUs (AMD EPYC), summing to 2.3 min.", "r²SCAN+rVV10 single point with band energies, 2 runs (38 atoms, 12 k-points, cell with vacuum): 39 s (bands at 30 k-points) and 43 s (bands at 35 k-points) on 16 vCPUs (AMD EPYC).", "HSE06 single point with band energies (38 atoms, 6 k-points, bands at 3 k-points, cell with vacuum): 53 s on 32 vCPUs (AMD EPYC).", "HSE06 single point with band energies (38 atoms, 24 k-points, bands at 2 k-points): 65 s on 16 vCPUs (AMD EPYC).", "Together these used 2.1 vCPU-hours."]}}